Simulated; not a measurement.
{"reaction": "TiH(OiPr)3 → Ti(OiPr)2 + iPrOH", "what": "Reductive elimination of H–OiPr from hydridotriisopropoxotitanium, in the gas", "ligands": {"OiPr": "isopropoxo"}, "about": "Each species is calculated as one uncharged molecule in vacuum, in its lowest form found, whatever its form in a real solid, liquid or vapour. Molecules are chosen to fill series, and some have never been made.", "series": ["Reductive elimination of H–X from TiHX3, in the gas"], "method": {"program": "The DFT code, in Gaussian basis sets, with all electrons and scalar relativity (X2C).", "structures": "Shapes, conformers and spins were searched with the learned potential OrbMol-v2. The lowest few of each spin were then relaxed in PBE0-D3(BJ), which also gave the harmonic vibrations. That used x2c-TZVPPall on C and H, and the energies' basis on other atoms.", "energies": "Single points on those structures, each with a search for lower electronic states, in x2c-TZVPPall (quadruple zeta from K on) with added diffuse functions, and with no counterpoise correction. Open shells are unrestricted, and so is a singlet where that lowers it. Each species has the spin that is lowest in ωB97M-V, which is the main method. ωB97M(2) is a double hybrid. Its second-order term can fail badly for a partly filled d shell, above all in the first row.", "CCSD(T)": "On restricted Hartree–Fock orbitals, in x2c-TZVPPall, plus MP2's change on going to x2c-QZVPPall with added diffuse functions. Hf to Hg instead have cc-pwCVTZ-PP and cc-pwCVQZ-PP, with core potentials. The valence is correlated, with any shells just under it, and the rest is frozen. It isn't extrapolated to a complete basis.", "thermal_terms": "An ideal gas at 1 bar, of rigid rotors with PBE0-D3(BJ)'s unscaled harmonic vibrations. The entropy of modes under about 100 cm⁻¹ is damped by Grimme's formula. Only one conformer counts, so entropies and free energies of floppy molecules are rough. All the methods share these terms, and the spin–orbit shift.", "charges_and_bond_orders": "Intrinsic charges and spin populations come from the DFT code's own form of intrinsic atomic orbitals, and bond orders are Wiberg–Mayer indices in similar orbitals.", "spin_orbit_coupling": "Only degenerate radicals' first-order lowering is counted, from their PBE0 orbitals, or for a free atom from the DFT code's built-in PBE atom."}, "check_against_measurements": "This reaction counts as unchecked, as the check had too few cases like it. On 16 measured enthalpies of reductive elimination (of H2, CH4, SiH4 or a halogen, mostly from groups 13 and 14), ωB97M-V is off by a mean of 11 kJ/mol (3.7%), and passes the marks that were set beforehand.", "check_of_the_search": "Of 139 random reactions that were searched again, with 2.5 times the effort and other random starts, 0 of 263 species and 2 of 32 saddles came out over 4 kJ/mol lower. The largest fall in a barrier was 41 kJ/mol (13%). The reaction enthalpies moved by a mean of 0.1 kJ/mol (0.04%). That leaves out 1 whose repeat hadn't ended.", "doubts": ["Some of these results are doubtful; see the notes after them."], "products_less_reactants": {"enthalpy_at_298_K_kJ_per_mol": {"ωB97M-V": 265.7, "PBE0-D3(BJ)": 265.9, "r²SCAN-D4": 300.1, "ωB97M(2)": 279.0, "CCSD(T)": 295.9}, "agreement": "The 5 values agree on its sign. They span 34 kJ/mol, or 13% of ωB97M-V's.", "its_parts_kJ_per_mol": {"ωB97M-V electronic energy": 259.0, "spin–orbit shift": 0.0, "PBE0-D3(BJ) zero-point energy": 6.7, "heating to 298 K": -0.1}, "PBE0-D3(BJ)_entropy_at_298_K_J_per_mol_K": 193, "ωB97M-V_Gibbs_energy_at_1_bar_kJ_per_mol": {"298 K": 208, "500 K": 165, "700 K": 123}, "D3(BJ)_dispersion's_part_of_PBE0's_value_kJ_per_mol": 22.7}, "barrier": {"path": "One step, in the reactant's spin, in which a hydrogen moves from the centre to the ligand, which leaves. No other mechanism was searched, and one may be faster. No saddle in the product's spin was searched, nor the crossing to it, so the real rate may be higher or lower by powers of ten.", "search": "It's the lowest found in 48 tries with the learned potential OrbMol-v2, refined in PBE0-D3(BJ). Only the potential's own saddle, which lies close by, was followed downhill to both sides.", "check_against_measurements": "This reaction counts as unchecked, as the check had too few cases like it. A check on 9 measured activation energies (of β-hydride elimination from alkyls of B, Al and Ga, and of the decay of SiH4, Si2H6 and GeH4) missed its marks, as only 5 gave a saddle in PBE0. With ωB97M-V added for such saddles, 9 of the same cases give one, and ωB97M-V is off by a mean of 10 kJ/mol (6.3%), and most on Si2H6, whose saddle lies under its products. Its changes between like molecules are 83% off, and too few are clear for a verdict.", "notes": ["The saddle is a singlet, and leads to products of that spin or to their complex. Reaching the triplet product needs a change of spin, and a saddle in that spin may lie lower.", "In enthalpy the saddle lies below the separate products, so parting those takes more than this barrier."], "from_the_separate_reactants_to_the_saddle_without_tunnelling": {"enthalpy_at_298_K_kJ_per_mol": {"ωB97M-V": 231.8, "PBE0-D3(BJ)": 236.4, "r²SCAN-D4": 247.2, "ωB97M(2)": 240.6, "CCSD(T)": 235.1}, "agreement": "The 5 values agree on its sign. They span 15 kJ/mol, or 7% of ωB97M-V's.", "its_parts_kJ_per_mol": {"ωB97M-V electronic energy": 236.8, "spin–orbit shift": 0.0, "PBE0-D3(BJ) zero-point energy": -5.0, "heating to 298 K": 0.0}, "PBE0-D3(BJ)_entropy_at_298_K_J_per_mol_K": 2, "ωB97M-V_Gibbs_energy_at_1_bar_kJ_per_mol": {"298 K": 231, "500 K": 231, "700 K": 231}, "D3(BJ)_dispersion's_part_of_PBE0's_value_kJ_per_mol": 5.4}, "saddle_in_PBE0-D3(BJ)": {"imaginary_wavenumber_cm⁻¹": 1134, "breaking": [{"bond": "Ti–H", "length_Å": 1.875, "order": 0.46}, {"bond": "Ti–O", "length_Å": 1.942, "order": 0.62}], "forming": [{"bond": "O–H", "length_Å": 1.175, "order": 0.47}], "moving_hydrogen's_intrinsic_charge_e": 0.15, "centre's_intrinsic_charge_e": 0.93, "atoms_Å": "Ti 0.000 0.000 0.000; H 0.810 0.456 1.628; C -1.566 -0.147 3.150; C -0.167 -0.719 3.115; C -0.109 -2.170 3.530; O 0.389 -0.628 1.796; H -1.963 -0.187 4.166; H -2.227 -0.719 2.495; H -1.572 0.892 2.817; H 0.486 -0.128 3.767; H 0.911 -2.549 3.470; H -0.463 -2.278 4.557; H -0.744 -2.776 2.881; C -3.900 0.613 -0.532; C -2.674 1.461 -0.819; C -2.478 1.699 -2.304; O -1.543 0.847 -0.279; H -4.804 1.098 -0.907; H -3.802 -0.361 -1.016; H -4.012 0.455 0.541; H -2.794 2.432 -0.320; H -1.586 2.302 -2.478; H -2.354 0.746 -2.824; H -3.337 2.219 -2.733; C 2.276 -2.089 -2.510; C 1.884 -0.624 -2.467; C 1.078 -0.212 -3.685; O 1.157 -0.366 -1.304; H 2.844 -2.358 -1.618; H 2.889 -2.301 -3.389; H 1.382 -2.715 -2.551; H 2.798 -0.017 -2.428; H 1.652 -0.364 -4.602; H 0.802 0.842 -3.620; H 0.162 -0.805 -3.745"}}, "rates": {"method": "Transition-state theory for this one path, with no tunnelling or recrossing. It's capped where the step or its reverse would outrun the collisions of hard spheres 5 Å across. No saddle in the product's spin was searched, nor the crossing to it, so the real rate may be higher or lower by powers of ten. It's the forward rate alone, in the high-pressure limit, so a small molecule at a reactor's pressure can be far slower, and a surface far faster. The rates aren't checked against measurements, and an error of 10 kJ/mol changes one 8-fold at 300 °C. The methods share their entropies, whose error can be tenfold too, and isn't in the spread.", "200 °C": {"log10_of_the_rate_per_s": {"ωB97M-V": -12.5, "PBE0-D3(BJ)": -13.0, "r²SCAN-D4": -14.2, "ωB97M(2)": -13.5, "CCSD(T)": -12.9}, "spread_across_methods_in_powers_of_ten": 1.7, "in_ωB97M-V": {"set_by": "the saddle", "ΔH_kJ_per_mol": 231, "log10_of_the_prefactor_of_exp(−ΔH/RT)_per_s": 13.0}}, "300 °C": {"log10_of_the_rate_per_s": {"ωB97M-V": -8.0, "PBE0-D3(BJ)": -8.4, "r²SCAN-D4": -9.4, "ωB97M(2)": -8.8, "CCSD(T)": -8.3}, "spread_across_methods_in_powers_of_ten": 1.4, "in_ωB97M-V": {"set_by": "the saddle", "ΔH_kJ_per_mol": 230, "log10_of_the_prefactor_of_exp(−ΔH/RT)_per_s": 13.0}}, "400 °C": {"log10_of_the_rate_per_s": {"ωB97M-V": -4.8, "PBE0-D3(BJ)": -5.2, "r²SCAN-D4": -6.0, "ωB97M(2)": -5.5, "CCSD(T)": -5.1}, "spread_across_methods_in_powers_of_ten": 1.2, "in_ωB97M-V": {"set_by": "the saddle", "ΔH_kJ_per_mol": 230, "log10_of_the_prefactor_of_exp(−ΔH/RT)_per_s": 13.0}}}, "species": [{"species": "TiH(OiPr)3", "name": "hydridotriisopropoxotitanium", "formula": "C9H22O3Ti", "spin": "singlet", "starts_relaxed": {"by the learned potential": 48, "by DFT, until clearly higher": 2}, "in_PBE0-D3(BJ)": {"bonds_to_the_centre": [{"ligand": "H", "count": 1, "distances_Å": {"Ti–H": 1.704}, "bond_order": 0.84, "relaxed_force_constant_N_per_m": 170, "ligand's_intrinsic_charge_e": -0.32}, {"ligand": "OiPr", "count": 3, "distances_Å": {"Ti–O": 1.771}, "bond_order": 1.03, "relaxed_force_constant_N_per_m": 398, "ligand's_intrinsic_charge_e": -0.34}], "angles_degrees": {"H–Ti–O": [105, 106], "O–Ti–O": [113]}, "centre's_charge_e": {"intrinsic": 1.33, "Bader": 2.19}, "dipole_moment_D": 3.16, "highest_filled_level_eV": -7.63, "orbital_gap_eV": 7.0, "zero_point_energy_kJ_per_mol": 791.2, "entropy_at_298_K_J_per_mol_K": 595, "strongest_harmonic_infrared_bands_[cm⁻¹,km/mol]": [[675, 260], [1047, 372], [1176, 627], [1193, 199], [1733, 352]], "atoms_Å": "Ti 0.000 0.000 0.000; H 1.066 1.257 0.434; C -1.876 -2.038 2.366; C -0.362 -2.069 2.298; C 0.175 -3.458 2.017; O 0.099 -1.184 1.313; H -2.240 -2.681 3.169; H -2.303 -2.390 1.423; H -2.232 -1.023 2.544; H 0.043 -1.720 3.257; H 1.264 -3.442 1.958; H -0.119 -4.153 2.806; H -0.218 -3.829 1.067; C -3.765 -0.053 -0.706; C -2.777 1.091 -0.822; C -2.473 1.443 -2.264; O -1.595 0.761 -0.142; H -4.715 0.209 -1.175; H -3.371 -0.943 -1.203; H -3.951 -0.296 0.341; H -3.196 1.972 -0.320; H -1.757 2.265 -2.315; H -2.042 0.582 -2.780; H -3.383 1.742 -2.788; C 2.244 -2.369 -1.686; C 1.078 -1.671 -2.357; C -0.058 -2.625 -2.673; O 0.605 -0.630 -1.544; H 3.037 -1.655 -1.461; H 2.652 -3.148 -2.333; H 1.919 -2.829 -0.751; H 1.425 -1.212 -3.291; H 0.274 -3.410 -3.355; H -0.889 -2.093 -3.137; H -0.418 -3.097 -1.755"}}, {"species": "Ti(OiPr)2", "name": "diisopropoxotitanium", "formula": "C6H14O2Ti", "spin": "triplet", "⟨S²⟩_in_ωB97M-V": 2.004, "spins_tried": ["singlet", "triplet"], "electronic_energies_of_other_low_spins_over_this_one_kJ_per_mol": {"broken-symmetry singlet (a mixture of spins, with ⟨S²⟩ = 0.98 in ωB97M-V)": {"ωB97M-V": 29.5, "PBE0-D3(BJ)": 40.8, "r²SCAN-D4": 37.6, "ωB97M(2)": 37.0}}, "starts_relaxed": {"by the learned potential": 70, "by DFT, until clearly higher": 6}, "in_PBE0-D3(BJ)": {"bonds_to_the_centre": [{"ligand": "OiPr", "count": 2, "distances_Å": {"Ti–O": 1.809}, "bond_order": 0.91, "relaxed_force_constant_N_per_m": 382, "ligand's_intrinsic_charge_e": -0.46}], "angles_degrees": {"O–Ti–O": [167]}, "centre's_charge_e": {"intrinsic": 0.91, "Bader": 1.39}, "centre's_intrinsic_spin_population": 2.08, "dipole_moment_D": 0.28, "highest_filled_level_eV": -4.74, "orbital_gap_eV": 3.3, "zero_point_energy_kJ_per_mol": 514.1, "entropy_at_298_K_J_per_mol_K": 484, "strongest_harmonic_infrared_bands_[cm⁻¹,km/mol]": [[616, 135], [1054, 281], [1206, 746], [3125, 121], [3132, 101]], "atoms_Å": "Ti 0.000 0.000 0.000; C 1.934 2.893 1.873; C 0.466 2.511 1.921; C 0.032 2.093 3.314; O 0.211 1.484 1.012; H 2.551 2.045 2.179; H 2.221 3.180 0.861; H 2.141 3.730 2.543; H -0.131 3.383 1.617; H -1.023 1.817 3.318; H 0.181 2.905 4.029; H 0.616 1.231 3.645; C 1.358 -3.230 -1.864; C 0.080 -3.008 -1.076; C 0.002 -3.907 0.144; O -0.017 -1.671 -0.692; H 1.425 -4.261 -2.216; H 2.227 -3.022 -1.235; H 1.392 -2.566 -2.728; H -0.775 -3.232 -1.729; H 0.847 -3.711 0.809; H 0.027 -4.960 -0.144; H -0.920 -3.722 0.697"}}, {"species": "iPrOH", "name": "isopropanol", "formula": "C3H8O", "smiles": "CC(C)O", "spin": "singlet"}], "notes_on_the_results": {"doubts": ["ωB97M-V's reaction energy is 30 kJ/mol below CCSD(T)'s 289 (both electronic), so the main value is unsure.", "The DFT code warned of the saddle in ωB97M-V (changed spin), so that method's value is less sure.", "The DFT code warned of the saddle in ωB97M(2) (changed spin), so that method's value is less sure.", "The DFT code warned of the saddle in r²SCAN-D4 (changed spin), so that method's value is less sure."]}, "run_times": ["search over shapes, conformers and spins, with the learned potential OrbMol-v2, 3 runs (12 to 35 atoms): 25 to 274 s each on 4 vCPUs (AMD EPYC, Intel Xeon).", "PBE0-D3(BJ) relaxations and vibrations, in the DFT code (35 atoms): 253 s on 16 vCPUs (AMD EPYC).", "single points in four functionals, with PBE0's charges and bond orders, in the DFT code, 2 runs (35 atoms): 182 to 431 s each on 16 vCPUs (AMD EPYC).", "PBE0-D3(BJ) relaxations and vibrations, in the DFT code (23 atoms): 4,225 s on 8 vCPUs (AMD EPYC).", "single points in four functionals, with PBE0's charges and bond orders, in the DFT code, 2 runs (23 atoms): 733 to 823 s each on 8 vCPUs (AMD EPYC).", "PBE0-D3(BJ) relaxations and vibrations, in the DFT code (12 atoms): 21 s on 4 vCPUs (AMD EPYC).", "single points in four functionals, with PBE0's charges and bond orders, in the DFT code (12 atoms): 40 s on 4 vCPUs (AMD EPYC).", "CCSD(T) in a triple-zeta basis, and MP2 in a quadruple-zeta one, in the DFT code, 3 runs (23 to 35 atoms): 62 to 126 s each on one H200.", "CCSD(T) in a triple-zeta basis, and MP2 in a quadruple-zeta one, in the DFT code (12 atoms): 17 s on 8 vCPUs (AMD EPYC).", "search for the saddle point, with the learned potential OrbMol-v2 (35 atoms): 1,047 s on 4 vCPUs (AMD EPYC).", "PBE0-D3(BJ) saddle search and vibrations, in the DFT code (35 atoms): 508 s on 16 vCPUs (AMD EPYC)."]}